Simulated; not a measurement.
{"formula": "CaLu2O4", "space_group": "Pnma", "property": "point defect", "of": {"defect": "La on Ca's site"}, "method": {"name": "r²SCAN supercell at one k-point, searched from several starting structures in PBEsol, corrected for its size, and set against HSE06's band edges", "program": "VASP 6.6.1, with our DFT code for the band edges and the permittivity, and pydefect 0.10.1 for the correction", "known_error": "Twenty donors' levels were 0.15 eV from measured ones on average, but the seven deeper than 0.1 eV were 0.4 off and the worst 1.4; formation energies were 0.5 eV off for Schottky and Frenkel pairs, nearly all in halides, and a like calculation of neutral oxygen vacancies was 0.8 eV off."}, "notes": ["Charges from +1 to −1 were calculated, in a supercell of 84 atoms whose images lie 9.7 Å apart. There, at one mean-value k-point, away from Γ, VASP relaxed eleven defect structures with PBEsol, and then, with r²SCAN, the best at each charge that the defect held. A relaxation stops, often at its first step in the second functional, once it is predicted to gain under 4 meV more in the first or 8 meV in the second, and that gain is counted. One that runs out of steps may have up to 50 meV left. The size correction (after Kumagai and Oba) uses a static permittivity of 18 to 48 by axis.", "The remaining notes are on the crystal's structure and ground state.", "The gap in r²SCAN is typically 20 to 30% too narrow, by our tests."], "caution": "Some of these results are doubtful; see the notes after them.", "structure": {"cell": {"a": 9.692, "b": 3.285, "c": 11.549}, "sites": [["Ca", "4c", 0.2454, 0.25, 0.1489], ["Lu", "4c", 0.0769, 0.25, 0.8895], ["Lu", "4c", 0.0786, 0.25, 0.3876], ["O", "4c", 0.0781, 0.25, 0.5801], ["O", "4c", 0.2866, 0.25, 0.8185], ["O", "4c", 0.3685, 0.25, 0.5214], ["O", "4c", 0.491, 0.25, 0.2858]], "relaxed_in": "r²SCAN", "starting_structure": "a measured one from the Crystallography Open Database"}, "values": {"host_band_gap_eV": 5.35, "stable_charges": [1, 0], "further_charges_may_be_stable": true, "transition_levels": [{"charges": "+1/0", "above_valence_band_eV": null, "below_conduction_band_eV": null}], "formation_energy_with_fermi_level_at_valence_band_top_eV": {"+1": -4.25, "0": null}, "formation_energy_with_fermi_level_in_mid_gap_eV": -1.57, "growth_for_these_energies": {"favours_the_defect": "most", "chemical_potentials_from_elements_at_0_K_eV": {"La": 0.0, "Ca": -0.26}, "in_equilibrium_with": ["the phases into which the crystal would decompose, in its place", "elemental La", "solid CaO from the Materials Project", "solid Lu₂O₃ from the Materials Project", "solid LaLuO₃ from the Materials Project"]}, "unpaired_electrons": {"+1": 0, "0": 1}}, "ground_state": {"method": "r²SCAN", "program": "our DFT code", "energy_above_hull_meV_per_atom": 32, "magnetic_order": "none"}, "notes_on_the_results": {"notes": ["Aligned by the mean electrostatic potential, HSE06's valence-band top lies 0.94 eV below r²SCAN's, and its conduction-band bottom 0.35 eV above r²SCAN's, whose gap is 4.05 eV with the supercell's settings. Unless it is said below, a deep level stays put while those edges move, so its depth changes by that edge's shift.", "The charges' crossing (+1/−1) lies 4.97 eV above the valence-band top.", "At a charge of +1, it has 8 O at 2.48 to 2.71 Å, where Ca had 8 O at 2.47 to 2.86 Å. At a charge of −1, it has 8 O at 2.55 to 2.69 Å, where Ca had 8 O at 2.47 to 2.86 Å. At a charge of 0 the defect has the localised electron. 33% of its orbital is on one La, with 32% in all on three Lu nearby. The La's 8 bonds to O, of 2.48 to 2.71 Å, change by between −0.03 and +0.08 Å. Farther out, one O at 3.83 Å moves most, by 0.25 Å outwards.", "These energies put the crystal 32 meV per atom above its competing phases of other formulas, so it is taken as level with them, which narrows the chemical potentials' range or fixes them.", "The following capture's numbers are only for information, and aren't settled, since the energy of one of its two charges isn't. At a charge of 0 the defect can capture a hole from the valence-band top, which frees 4.80 eV. The atoms then move, by 2.8 amu^½ Å in mass-weighted distance, and give 1.04 eV to phonons, so the emission peaks at 3.76 eV. Of that relaxation, 0.38 eV is the correction for the cell's size, mostly for the ions' polarisation beyond it. The motion and its forces are only those within the cell. By the forces that set off that motion, the phonons' mean energy is 52 meV, and so the Huang–Rhys factor is 20. That makes the band 0.55 eV wide at half its height in the cold, and 0.63 eV at 300 K. The two states' parabolas cross 3.4 eV up, which is the classical barrier to capture without light. Any error in HSE06's gap passes into these energies.", "Where La has a partly filled d or f shell, its levels are less sure, since r²SCAN misplaces such a shell. At a charge of −1 the extra electrons spread widely from each of the search's usual starting structures that settled in PBEsol, whose conduction band lies too low. So four distorted starting structures were relaxed again at a k-point where that band lies 0.70 eV higher. The lowest structure that kept those electrons localised was relaxed in r²SCAN at the usual k-point, and kept them there too.", "At a charge of 0 the electron settles on La, whose empty 4f levels r²SCAN puts too low, so that charge's energy and levels aren't settled. Whether a charge more negative than 0 is stable isn't known, since that turns on an energy that this method can't give.", "These numbers aren't settled, and are only for information. With the Fermi level at the valence-band top, the formation energy came out at 0.55 eV at a charge of 0 and 5.70 eV at −1. A localised carrier's energy is from an orbital of the distorted cell without it, and moves with its band edge from r²SCAN to HSE06. Counted from the valence-band top, the runs put the level (+1/0) at 4.80 eV and the level (0/−1) at 5.14 eV.", "O₂ is taken as no richer than at 1000 K and 1 bar, and all else is at 0 K. With the Fermi level less than 4.25 eV above the valence-band top its energy is below zero, so it would form until it had pushed the Fermi level back.", "Only the nearest neighbours are listed, so longer bonds may be left out. HSE06 often makes so wide a gap too narrow, by a few tenths of an eV or, in the widest, by over 2 eV, so levels may lie further from one edge or both than is given, and one just inside the true gap may be missed. The edges' error also passes into the formation energies of charged states, and of those with a shallow or localised carrier."]}, "run_times": {"this_property": ["Our DFT code, r²SCAN single point (28 atoms, 24 k-points): 21 s on 4 vCPUs (Intel Xeon 6975P-C).", "Our DFT code, HSE06 single point (28 atoms, 12 k-points): 70 s on 16 vCPUs (Intel Xeon).", "Our DFT code, r²SCAN single point with band energies (28 atoms, 81 k-points, bands at 4 k-points): 30 s on 4 vCPUs (Intel Xeon 6975P-C).", "Our DFT code, r²SCAN DFPT Γ-point phonons, permittivity and Born charges with their ground state (28 atoms, 24 k-points, further k-points of its own for the field's response): 1.8 min on 16 vCPUs (AMD EPYC).", "pydefect, finite-size charge corrections, 19 runs: 2 to 5 s each on 4 vCPUs, summing to 64 s.", "Its runs, timed or not, include those on the perfect crystal, and any on an element, but not those behind its hull of competing phases."]}}